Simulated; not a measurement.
{"formula": "Y2MgS4", "space_group": "Fd-3m", "property": "Seebeck coefficient against doping and temperature", "of": {"carriers": "electrons"}, "method": {"name": "Boltzmann equation at a constant relaxation time, on HSE06's bands with spin–orbit coupling, as our own script fitted them to its levels and r²SCAN's", "program": "The DFT code and BoltzTraP2 26.3.1", "known_error": "In our only tests with gaps over 1 eV in r²SCAN, on three oxides and TiCoSb, whose gaps reach 2.2 eV, it fell short of all 14 measured coefficients, typically by a third."}, "notes": ["BoltzTraP2 interpolated the bands from 38 k-points that symmetry leaves distinct, and misses further points near the edges by about 1 meV.", "Each mass is that of one parabolic band with as many electrons and the same conductivity or Seebeck coefficient.", "While one sign of carrier conducts, the coefficient depends on how the relaxation time changes with energy, and not on its length. The second set of values has scattering in proportion to the density of states, which in doped crystals missed measurements by more, nearly always falling short, and sometimes had the wrong sign.", "Doping only moves the Fermi level in the static crystal's bands, which is crude at 10²¹ per cm³. Phonon drag and polarons are left out, and whether the crystal can be so doped or so heated isn't calculated.", "The remaining notes are on the crystal's structure and ground state.", "The gap in r²SCAN is typically 20 to 30% too narrow, by our tests."], "caution": "Some of these results are doubtful; see the notes after them.", "values": {"net_doping_per_cm3": [1e+18, 1e+19, 1e+20, 1e+21], "seebeck_coefficient_microvolt_per_K": {"300 K": [-384, -196, -61, null], "600 K": [-477, -282, -115, null], "900 K": [-535, -339, -162, null]}, "seebeck_coefficient_with_scattering_by_density_of_states_microvolt_per_K": {"300 K": [-332, -150, -33, null], "600 K": [-421, -228, -69, null], "900 K": [-473, -278, -102, null]}, "conductivity_over_relaxation_time_1e18_per_ohm_m_s": {"300 K": [0.063, 0.62, 5.6, null], "600 K": [0.059, 0.58, 5.4, null], "900 K": [0.055, 0.55, 5.1, null]}, "fermi_level_above_the_conduction_band_bottom_eV": {"300 K": [-0.05, 0.02, 0.17, null], "600 K": [-0.16, -0.03, 0.15, null], "900 K": [-0.29, -0.1, 0.12, null]}, "conductivity_mass_in_electron_masses": {"300 K": [0.45, 0.45, 0.51, null], "600 K": [0.48, 0.48, 0.53, null], "900 K": [0.51, 0.52, 0.55, null]}, "seebeck_mass_in_electron_masses": {"300 K": [0.43, 0.43, 0.45, null], "600 K": [0.44, 0.44, 0.46, null], "900 K": [0.46, 0.46, 0.49, null]}, "highest_power_factor_over_relaxation_time_1e10_W_per_m_K2_s": {"300 K": 2.6, "600 K": 9.2, "900 K": 22}, "doping_at_that_power_factor_per_cm3": {"300 K": 2e+19, "600 K": 7e+20, "900 K": 8e+20}, "seebeck_coefficient_at_that_power_factor_microvolt_per_K": {"300 K": -133, "600 K": -57, "900 K": -85}, "with_a_coefficient_of_at_least_100_microvolt_per_K": {"highest_power_factor_over_relaxation_time_1e10_W_per_m_K2_s": {"600 K": 7.2, "900 K": 15}, "doping_at_that_power_factor_per_cm3": {"600 K": 7e+19, "900 K": 3e+20}, "seebeck_coefficient_at_that_power_factor_microvolt_per_K": {"600 K": -136, "900 K": -101}}, "gap_of_these_bands_eV": 2.74}, "structure": {"origin_choice": 2, "cell": {"a": 11.141}, "sites": [["Y", "16c", 0, 0, 0], ["Mg", "8b", 0.375, 0.375, 0.375], ["S", "32e", 0.2456, 0.2456, 0.2456]], "relaxed_in": "r²SCAN", "starting_structure": "a calculated one from the Materials Project"}, "ground_state": {"method": "r²SCAN", "program": "dft", "energy_above_hull_meV_per_atom": 11, "magnetic_order": "none"}, "notes_on_the_results": {"notes": ["The bands are r²SCAN's, corrected by a fit to HSE06's own levels at 33 k-points. Near the edges the fit misses a point that is left out of it by about 1 meV, on average.", "The bands have a gap of 2.74 eV, against a gap of 2.24 eV in r²SCAN with spin–orbit coupling.", "Within 0.3 eV of their bottom, the conduction bands have minima at Γ (one valley).", "A null Seebeck coefficient at one doping is where the Fermi level would lie over 0.5 eV beyond the gap, which wasn't calculated.", "The highest power factor is sought among the dopings of 10¹⁷ to 10²¹ per cm³ that give the coefficient the carriers' own sign, and leave the Fermi level within 0.5 eV of the gap. At 600 and 900 K it is still rising at one of those limits. At 600 and 900 K its coefficient is under 100 μV/K in size, so the carriers' own conduction of heat would leave a poor thermoelectric."]}, "run_times": {"this_property": ["r²SCAN+SOC single point with band energies, 3 runs (14 atoms, 3×3×3 k-mesh): from 6 s (bands at 10 k-points) to 25 s (bands at 42 k-points) on 16 vCPUs, summing to 41 s.", "r²SCAN+SOC single point with band energies (14 atoms, 3×3×3 k-mesh, bands at 3 k-points): 10 s on 4 vCPUs (AMD EPYC).", "Gaussian-process model of a hybrid's correction to the bands, 3 runs: 1 s each on 4 vCPUs (Intel Xeon), summing to 3 s.", "HSE06+SOC single point with band energies, 2 runs (14 atoms, 16 k-points, light settings): 69 s (bands at 12 k-points) and 3.5 min (bands at 18 k-points) on 16 vCPUs.", "BoltzTraP2, band interpolation and Boltzmann transport (14 atoms, 9 bands, 38 irreducible k-points): 4 s on 4 vCPUs (Intel Xeon).", "BoltzTraP2, band interpolation and search for valleys (14 atoms, 9 bands, 38 irreducible k-points): 2 s on 4 vCPUs (Intel Xeon).", "Together these used 87 vCPU-minutes."]}}